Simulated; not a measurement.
{"material": "amorphous SiO₂/largely crystalline HfO₂ with an oxide layer of 75% Ba and 25% Po", "family": "dipole layers between amorphous silica and largely crystalline hafnia", "design": {"dopant": "Ba", "codopant": "Po", "share": 25}, "added_cations_1e14_per_cm2": {"Ba": 5.44, "Po": 1.81}, "method": "Learned potentials made this structure. NEP89 quenched the two films, and PET-MAD relaxed them, and then, with every mass set to 25 u, melted the middle of the stack at 5000 K, held it at 3200 K for 4.5 ps, cooled it to 1400 K in 9 ps and then to 100 K, and relaxed it. r²SCAN at 500 eV (PAW, Γ point, dipole correction) then relaxed it for up to 12 steps, towards 0.12 eV/Å. Atoms tagged 0 stayed where the potentials put them, and those tagged 2 moved as one body. The undoped stacks' and crystalline oxides' values were calculated beforehand in the DFT code, with the same PAW files. A threshold shift is the vacuum step of a blank, which is the same stack with a layer of HfO₂, less this stack's.", "check_against_measurements": "This method missed its check: for six elements, differences between mean shifts were 0.32 V off, where 0.25 was allowed and predicting no change gives 0.44. That supports a large change's direction, and not its size. The other quantities are unchecked. No measured shift was compared for Ba. No measured shift was compared for Po.", "limits": "There is no silicon channel, gate metal or fixed charge, and the layer was put at the interface by hand. The potentials have no explicit long-range electrostatics. PET-MAD's energies favour large dipoles more than r²SCAN's do, so it probably exaggerates differences between layers. The slab's free faces can set its gap. The melt's height is fixed by an assumed volume for each oxide, which the added thickness mostly repeats.", "note": "This is one small glass. Its step scatters from glass to glass by 0.6 to 1.2 V, depending on the layer, so only the mean of many is a prediction. A state's shares are as the DFT code divides it among the atoms, and another division would give other shares.", "zero_of_the_shifts": "The blank only adds HfO₂ to HfO₂, which should shift nothing, yet its vacuum step lies 0.26 ± 0.05 V from that of the stack with no layer, for an unknown cause. So the zero of these shifts is unsure by about that much, and those from the blank were mostly more negative than the measured ones.", "threshold_shift_of_all_cells_V": {"mean": -1.208, "standard_error": 0.083, "cells": 128, "mean_from_the_stack_with_no_layer": -0.944}, "r2SCAN": {"vacuum_step_hafnia_less_silica_eV": -0.013, "slab_gap_eV": 3.644, "highest_filled_state_shares": {"Si": 0.0, "O": 0.95, "Hf": 0.04, "Ba": 0.0, "Po": 0.0}, "lowest_empty_state_shares": {"Si": 0.03, "O": 0.53, "Hf": 0.0, "Ba": 0.1, "Po": 0.33}, "threshold_shift_V": -1.391, "largest_force_left_eV_per_angstrom": 0.094, "dopants": {"Ba": {"effective_coordination_number": 4.93, "oxygen_bond_angstrom": 2.685, "share_of_its_oxygens_on_Si": 0.5, "share_of_its_oxygens_on_Hf": 0.42}, "Po": {"effective_coordination_number": 3.45, "oxygen_bond_angstrom": 2.077, "share_of_its_oxygens_on_Si": 0.29, "share_of_its_oxygens_on_Hf": 0.29}}, "Si_O_Si_bridges": 44, "oxygens_on_one_Si": 8, "O_O_bonds": 0}, "structure_from_the_learned_potentials": {"cell_angstrom": [10.5, 10.5, 30.0], "elements": "Si O Si O O Si Si O Si O O O O Si O Si O O O O Si O Si O O Si Si Si O O O O Si O O Si O O O Si O O O Si O Si O O O O O O O Si Si O O O O O O O Si Si Si O Si O O Si O O O Hf O O O Hf Hf O Hf O O O O O O O O O O Hf O O O Hf O O O Hf O O O O O Hf O O O Hf O Hf O Hf Hf O Hf O O O O O Hf Hf O Hf Hf O O O Hf O Hf Hf O O Hf O O O Hf O Hf Hf Ba Ba O Ba Po O O O O O Ba Ba Po O O O Ba O", "tags": "000011000110111111111010000111101010110101001101010011001110000000001100122111212212122122211111112122112221221221221211122211112212211221222111111111111111111111", "positions_angstrom": [[4.75, 7.036, 8.762], [2.42, 5.132, 6.017], [0.911, 1.338, 6.282], [9.968, 1.146, 5.512], [6.758, 2.866, 12.293], [7.18, 5.477, 9.433], [4.015, 5.354, 6.394], [6.361, 6.863, 8.972], [9.177, 10.267, 5.946], [10.012, 7.542, 9.641], [4.484, 2.256, 11.112], [8.077, 5.046, 8.115], [2.156, 5.742, 12.842], [3.647, 1.01, 10.492], [6.218, 4.36, 10.149], [1.311, 7.129, 12.844], [2.52, 4.343, 10.64], [0.861, 7.732, 14.232], [2.042, 1.185, 10.606], [1.905, 8.911, 9.673], [1.572, 4.817, 9.445], [4.184, 5.686, 8.003], [3.085, 8.644, 10.762], [8.884, 2.545, 8.227], [4.571, 6.675, 5.606], [6.017, 2.934, 6.369], [1.333, 4.062, 6.61], [5.549, 3.47, 11.396], [10.432, 6.732, 11.993], [0.031, 3.987, 14.028], [4.271, 0.827, 9.034], [9.097, 10.41, 7.586], [0.917, 2.729, 13.545], [2.568, 8.235, 5.625], [4.581, 4.538, 12.198], [8.727, 3.839, 7.254], [0.254, 10.005, 11.997], [6.861, 0.994, 9.948], [7.56, 3.459, 6.165], [9.81, 6.212, 10.603], [10.188, 4.301, 6.617], [7.666, 0.197, 12.946], [1.618, 2.688, 5.776], [0.97, 7.788, 8.978], [1.803, 6.397, 9.09], [0.558, 0.86, 11.236], [4.386, 8.223, 7.702], [0.209, 2.139, 12.18], [6.209, 0.022, 7.621], [9.912, 0.819, 10.015], [0.701, 8.116, 7.443], [10.209, 9.089, 5.425], [0.018, 4.879, 9.996], [2.949, 4.497, 12.212], [6.171, 10.5, 5.991], [0.667, 1.459, 7.881], [8.205, 5.992, 10.627], [2.423, 8.115, 12.124], [4.147, 7.531, 10.196], [5.818, 1.536, 5.53], [7.659, 10.104, 5.415], [1.819, 3.884, 8.132], [4.148, 8.184, 6.08], [5.887, 1.155, 8.731], [1.2, 8.951, 6.139], [4.926, 4.071, 5.977], [9.696, 1.158, 8.471], [5.078, 9.391, 5.49], [2.454, 3.245, 13.12], [6.939, 1.58, 13.392], [1.77, 10.483, 6.151], [5.759, 2.565, 7.94], [4.184, 0.77, 20.816], [4.305, 2.484, 24.16], [0.305, 9.488, 22.572], [9.5, 4.285, 20.369], [3.882, 2.32, 18.839], [5.322, 9.522, 20.521], [6.971, 7.734, 23.058], [1.497, 4.207, 20.844], [4.308, 5.983, 24.159], [3.162, 0.735, 24.582], [9.4, 0.707, 20.823], [5.604, 7.733, 24.53], [6.02, 7.776, 16.003], [0.307, 5.986, 22.572], [5.556, 9.487, 22.574], [1.402, 2.385, 18.913], [0.352, 4.234, 24.527], [8.081, 2.484, 22.769], [8.084, 5.985, 22.767], [2.63, 4.049, 18.935], [6.566, 6.406, 18.795], [6.708, 0.634, 20.929], [6.605, 4.215, 20.912], [5.577, 5.976, 20.471], [9.267, 2.104, 18.752], [1.427, 0.72, 20.96], [8.412, 4.235, 24.58], [0.098, 5.96, 20.367], [5.553, 2.486, 22.573], [3.164, 7.735, 24.581], [9.432, 6.426, 18.682], [9.427, 7.746, 20.813], [0.302, 2.483, 22.569], [9.557, 2.483, 24.157], [3.161, 4.235, 24.585], [1.451, 7.767, 20.918], [5.603, 4.233, 24.529], [9.56, 9.484, 24.16], [6.56, 2.103, 18.841], [9.556, 5.983, 24.157], [0.355, 0.736, 24.529], [5.068, 8.968, 17.316], [1.72, 4.235, 23.056], [2.834, 9.485, 22.77], [2.685, 0.765, 19.427], [5.556, 5.984, 22.572], [6.53, 9.45, 18.771], [3.924, 6.381, 14.713], [9.108, 9.493, 18.864], [8.414, 0.736, 24.584], [4.307, 9.485, 24.159], [6.97, 0.735, 23.059], [3.685, 7.49, 17.49], [0.021, 9.487, 20.486], [8.09, 7.758, 19.289], [4.359, 10.23, 16.104], [2.831, 2.485, 22.771], [2.834, 5.984, 22.77], [5.367, 2.528, 20.331], [5.604, 0.736, 24.531], [1.72, 0.734, 23.055], [2.636, 7.849, 19.221], [6.751, 7.836, 20.942], [8.082, 9.485, 22.776], [1.722, 7.734, 23.056], [4.234, 7.617, 20.428], [8.413, 7.732, 24.584], [0.354, 7.736, 24.528], [6.969, 4.234, 23.056], [1.673, 6.023, 18.912], [8.016, 0.709, 19.318], [10.466, 2.537, 20.394], [8.084, 9.533, 10.738], [1.095, 5.815, 15.98], [3.019, 4.378, 17.019], [10.065, 10.178, 14.375], [5.021, 5.877, 16.221], [3.884, 10.005, 11.215], [8.042, 2.308, 14.446], [9.065, 5.016, 15.961], [1.438, 9.526, 18.97], [5.491, 1.243, 13.965], [3.801, 2.222, 15.56], [7.991, 4.225, 18.132], [8.285, 4.375, 14.284], [6.374, 4.483, 15.303], [4.28, 4.518, 19.981], [1.205, 1.583, 14.628], [4.794, 9.165, 13.882], [3.923, 9.647, 18.947]]}, "structure_after_r2SCAN": {"cell_angstrom": [10.5, 10.5, 30.0], "elements": "Si O Si O O Si Si O Si O O O O Si O Si O O O O Si O Si O O Si Si Si O O O O Si O O Si O O O Si O O O Si O Si O O O O O O O Si Si O O O O O O O Si Si Si O Si O O Si O O O Hf O O O Hf Hf O Hf O O O O O O O O O O Hf O O O Hf O O O Hf O O O O O Hf O O O Hf O Hf O Hf Hf O Hf O O O O O Hf Hf O Hf Hf O O O Hf O Hf Hf O O Hf O O O Hf O Hf Hf Ba Ba O Ba Po O O O O O Ba Ba Po O O O Ba O", "tags": "000011000110111111111010000111101010110101001101010011001110000000001100122111212212122122211111112122112221221221221211122211112212211221222111111111111111111111", "positions_angstrom": [[4.75, 7.036, 8.762], [2.42, 5.132, 6.017], [0.911, 1.338, 6.282], [9.968, 1.146, 5.512], [6.739, 2.824, 12.359], [7.182, 5.468, 9.443], [4.015, 5.354, 6.394], [6.361, 6.863, 8.972], [9.177, 10.267, 5.946], [10.016, 7.533, 9.641], [4.496, 2.234, 11.123], [8.077, 5.046, 8.115], [2.181, 5.717, 12.849], [3.653, 0.99, 10.509], [6.252, 4.337, 10.18], [1.314, 7.086, 12.864], [2.528, 4.336, 10.637], [0.848, 7.679, 14.251], [2.045, 1.16, 10.619], [1.914, 8.905, 9.666], [1.575, 4.813, 9.45], [4.184, 5.686, 8.003], [3.078, 8.628, 10.775], [8.884, 2.545, 8.227], [4.571, 6.675, 5.606], [6.017, 2.934, 6.369], [1.333, 4.062, 6.61], [5.565, 3.44, 11.427], [10.45, 6.689, 11.992], [0.049, 3.946, 14.068], [4.276, 0.824, 9.044], [9.097, 10.41, 7.586], [0.944, 2.708, 13.577], [2.568, 8.235, 5.625], [4.593, 4.526, 12.197], [8.727, 3.839, 7.254], [0.234, 9.969, 11.972], [6.876, 1.005, 9.935], [7.56, 3.459, 6.165], [9.818, 6.199, 10.6], [10.188, 4.301, 6.617], [7.681, 0.178, 12.97], [1.618, 2.688, 5.776], [0.97, 7.788, 8.978], [1.801, 6.393, 9.086], [0.556, 0.842, 11.248], [4.386, 8.223, 7.702], [0.218, 2.095, 12.222], [6.209, 0.022, 7.621], [9.916, 0.834, 10.018], [0.701, 8.116, 7.443], [10.209, 9.089, 5.425], [0.015, 4.867, 9.975], [2.96, 4.468, 12.217], [6.171, 10.5, 5.991], [0.667, 1.459, 7.881], [8.212, 5.991, 10.626], [2.407, 8.086, 12.124], [4.144, 7.52, 10.195], [5.818, 1.536, 5.53], [7.659, 10.104, 5.415], [1.819, 3.884, 8.132], [4.148, 8.184, 6.08], [5.887, 1.155, 8.731], [1.2, 8.951, 6.139], [4.926, 4.071, 5.977], [9.696, 1.158, 8.471], [5.078, 9.391, 5.49], [2.473, 3.211, 13.113], [6.914, 1.528, 13.452], [1.77, 10.483, 6.151], [5.759, 2.565, 7.94], [4.174, 0.675, 20.935], [4.29, 2.387, 24.3], [0.29, 9.39, 22.711], [9.514, 4.184, 20.512], [3.881, 2.232, 18.957], [5.323, 9.426, 20.664], [6.956, 7.636, 23.197], [1.51, 4.114, 20.955], [4.293, 5.885, 24.298], [3.147, 0.637, 24.721], [9.391, 0.609, 20.978], [5.589, 7.635, 24.669], [6.015, 7.748, 16.105], [0.292, 5.889, 22.711], [5.541, 9.389, 22.713], [1.403, 2.294, 19.028], [0.337, 4.136, 24.666], [8.066, 2.386, 22.908], [8.069, 5.887, 22.906], [2.634, 3.957, 19.051], [6.563, 6.306, 18.927], [6.695, 0.532, 21.066], [6.594, 4.112, 21.038], [5.575, 5.876, 20.61], [9.275, 1.992, 18.889], [1.42, 0.625, 21.081], [8.397, 4.137, 24.719], [0.107, 5.859, 20.503], [5.538, 2.388, 22.712], [3.148, 7.638, 24.72], [9.442, 6.326, 18.816], [9.426, 7.635, 20.96], [0.287, 2.386, 22.708], [9.542, 2.386, 24.296], [3.146, 4.137, 24.724], [1.456, 7.672, 21.039], [5.588, 4.136, 24.669], [9.545, 9.386, 24.299], [6.555, 1.992, 18.983], [9.541, 5.886, 24.296], [0.34, 0.638, 24.668], [5.072, 8.91, 17.45], [1.705, 4.137, 23.195], [2.818, 9.388, 22.909], [2.686, 0.671, 19.555], [5.541, 5.886, 22.712], [6.536, 9.35, 18.898], [3.881, 6.39, 14.825], [9.108, 9.387, 19.032], [8.399, 0.639, 24.724], [4.292, 9.387, 24.298], [6.955, 0.637, 23.198], [3.712, 7.393, 17.604], [0.023, 9.388, 20.63], [8.095, 7.652, 19.44], [4.34, 10.158, 16.23], [2.816, 2.388, 22.91], [2.819, 5.886, 22.909], [5.363, 2.433, 20.464], [5.588, 0.638, 24.67], [1.705, 0.636, 23.194], [2.636, 7.748, 19.354], [6.745, 7.737, 21.077], [8.067, 9.387, 22.915], [1.707, 7.637, 23.195], [4.232, 7.514, 20.551], [8.398, 7.634, 24.723], [0.339, 7.638, 24.667], [6.954, 4.137, 23.195], [1.678, 5.931, 19.022], [8.022, 0.609, 19.476], [10.476, 2.429, 20.529], [8.088, 9.545, 10.786], [1.088, 5.757, 16.081], [3.036, 4.32, 17.116], [10.053, 10.192, 14.389], [4.978, 5.864, 16.325], [3.889, 9.982, 11.22], [8.0, 2.235, 14.539], [9.066, 4.857, 16.092], [1.433, 9.421, 19.091], [5.474, 1.155, 14.02], [3.802, 2.156, 15.675], [7.995, 4.124, 18.314], [8.254, 4.287, 14.425], [6.337, 4.479, 15.336], [4.283, 4.438, 20.078], [1.252, 1.545, 14.64], [4.726, 9.077, 14.005], [3.921, 9.54, 19.081]]}, "run_times": ["melt and quench of 2 cells with the learned potential PET-MAD, 64 runs (162 atoms): 1,970 to 12,846 s each on 4 vCPUs (AMD EPYC, Intel Xeon).", "r²SCAN relaxation, 128 runs (162 atoms): 371 to 2,532 s each on 16 vCPUs (AMD EPYC, Intel Xeon).", "HSE06 single point, 4 runs (162 atoms): 584 to 1,464 s each on 16 vCPUs (AMD EPYC, Intel Xeon)."]}